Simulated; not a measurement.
{"formula": "CsK2LaCl6", "space_group": "R3", "property": "effective masses", "method": {"name": "r²SCAN+rVV10 without spin–orbit coupling or phonons, as the bare bands' conductivity masses, averaged over each edge's carriers at 300 K", "program": "The DFT code and BoltzTraP2 26.3.1"}, "notes": ["A carrier's mass is the harmonic mean over directions.", "The distance to the next band is the least at one k-point, among the states within 0.1 eV of the edge.", "A density-of-states mass gives the effective density of states at 300 K, and can lie under the conductivity mass where a band isn't parabolic.", "Values are capped at 50 mₑ. A heavier mass is only rough, and the interpolation's noise can make it far too light.", "Coordinates of k are in the reciprocal axes of the conventional cell.", "The remaining notes are on the crystal's structure and ground state.", "The gap of a halide in r²SCAN+rVV10 is typically 25 to 35% too narrow, by our tests."], "caution": "Some of these results are doubtful; see the notes after them.", "structure": {"cell": {"a": 7.858, "c": 20.284}, "sites": [["Cs", "3a", 0, 0, 0], ["K", "3a", 0, 0, 0.2099], ["K", "3a", 0, 0, 0.7277], ["La", "3a", 0, 0, 0.5217], ["Cl", "9b", 0.0358, 0.3447, 0.1205], ["Cl", "9b", 0.0896, 0.712, 0.2789]], "relaxed_in": "r²SCAN+rVV10", "starting_structure": "a calculated one from the Alexandria database"}, "values": {"electron_mass_mₑ": "over 50", "electron_masses_by_direction_mₑ": {"in the ab plane": "over 50", "along c": "over 50"}, "electron_density_of_states_mass_mₑ": 40, "effective_density_of_conduction_states_at_300_K_per_cm3": 6.4e+21, "conduction_bottom_at": "zone-boundary point k = (0.5, 0, 0.5)", "distance_to_the_next_conduction_band_eV": 0.05, "hole_mass_mₑ": 20, "hole_masses_by_direction_mₑ": {"in the ab plane": 18, "along c": 26}, "hole_density_of_states_mass_mₑ": 21, "effective_density_of_valence_states_at_300_K_per_cm3": 2.4e+21, "valence_top_at": "near k = (0.42, −0.42, 0.44)", "distance_to_the_next_valence_band_eV": 0.01}, "ground_state": {"method": "r²SCAN+rVV10", "program": "dft", "energy_above_hull_meV_per_atom": 72, "magnetic_order": "none"}, "notes_on_the_results": {"notes": ["The conduction band comes within 0.02 eV of its bottom at a point near k = (0.42, −0.42, 0.44) too.", "Electrons, whose edge lies at the zone-boundary point k = (0.5, 0, 0.5): 3900 mₑ in the ab plane and 7600 along c, with a harmonic mean of 4600. Their band comes within 0.02 eV of that edge at a point near k = (0.42, −0.42, 0.44), where the gap counts as direct. Their density-of-states mass, with all bands and valleys, is 40.4 mₑ. At the edge's own wavevector, the next band lies 0.07 eV higher. Among the states within 0.1 eV of the edge, that vertical distance falls to about 0.05 eV.", "HSE06 puts the conduction bottom at Γ, so the electrons' masses may differ from these.", "A check of the slopes at some points suggests that the interpolation makes the holes about 9% too heavy."], "on_the_method": {"known_error": "We have no test on bands as narrow as its electrons' and holes', whose masses depend strongly on the functional, and whose real carriers often hop as small polarons."}}, "run_times": {"this_property": ["r²SCAN+rVV10 single point with band energies, 2 runs (10 atoms, 3×3×3 k-mesh): 18 s (bands at 2 k-points) and 23 s (bands at 30 k-points) on 4 vCPUs (Intel Xeon).", "r²SCAN+rVV10 single point with band energies, 3 runs (10 atoms, 3×3×3 k-mesh): from 13 s (bands at 130 k-points) to 50 s (bands at 320 k-points) on 16 vCPUs (Intel Xeon), summing to 1.7 min.", "BoltzTraP2, band interpolation and Boltzmann transport (10 atoms, 15 bands, 124 irreducible k-points): 3 s on 4 vCPUs (AMD EPYC).", "Together these used 30 vCPU-minutes."]}}